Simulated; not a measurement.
{"formula": "NiClF2", "space_group": "R-3m", "property": "relaxed structure and formation energy", "method": {"name": "r²SCAN+U+rVV10 (U = 2.4 eV on Ni)", "program": "dft", "known_error": "On oxides and halides with a U in our tests, it missed measured formation enthalpies by 0.03 eV per atom and volumes by 2% on average; but in 131 F-rich crystals, r²SCAN+rVV10, mostly without a U, made every volume smaller than the measured one, by 6% on average. Its competing phases and elements may have used any of our builds. Put on one zero, their energies agreed within 0.13 meV per atom in nine of ten, but about one magnetic run in fifty ended in another state."}, "notes": ["A learned potential took the relaxation's first steps, and DFT finished it. No distortion of lower symmetry was looked for, except any that an order of spins or orbitals brings, so the crystal may be unstable against one.", "The hull is built from a list of measured and predicted phases of these elements, in the same method. Most of those were relaxed by a learned potential and then loosely by DFT, which in a few left the potential's cell as it was.", "The energies of the metals with a U, and of O₂, F₂ and Cl₂, each have a shift that is fitted to measured formation enthalpies.", "In our tests on fluorides of Cr and Co, the method favoured the metal's higher valence by about 0.2 eV per metal atom, which bears on the energy above the hull.", "The states at the Fermi level are averaged over about 0.1 eV.", "The formation energy is relative to Ni's fitted energy, Cl₂'s fitted energy and F₂'s fitted energy.", "r²SCAN+U+rVV10 can choose the wrong magnetic order, or give one to a crystal that really has none."], "caution": "Some of these results are doubtful; see the notes after them.", "structure": {"cell": {"a": 2.977, "c": 25.674}, "sites": [["Ni", "3a", 0, 0, 0], ["Cl", "3b", 0, 0, 0.5], ["F", "6c", 0, 0, 0.3729]], "relaxed_in": "r²SCAN+U+rVV10 (U = 2.4 eV on Ni)", "before_relaxation": {"source": "a calculated one from the Alexandria database", "space_group": "R-3m", "cell": {"a": 3.007, "c": 27.042}, "sites": [["Ni", "3a", 0, 0, 0], ["Cl", "3b", 0, 0, 0.5], ["F", "6c", 0, 0, 0.3714]]}}, "values": {"formation_energy_eV_per_atom": -1.443, "energy_above_hull_meV_per_atom": 277, "band_gap_eV": 0.0, "states_at_fermi_level_per_eV_per_atom": 0.2, "unenhanced_sommerfeld_coefficient_mJ_per_K2_per_mol_of_atoms": 0.48, "density_g_per_cm3": 3.34, "volume_Å3_per_atom": 16.42, "magnetic_order": "ferrimagnetic", "kind_of_order_is_decided_in_this_method": true, "net_moment_μB_per_formula_unit": 1.47, "dimensions_of_bonding": 2, "is_polar": false, "nearest_neighbours_Å": {"Ni–F": 2.0, "Cl–Cl": 2.98}, "neighbours": {"Ni": "6 F at 2.00 Å [NiF₆ octahedron, angles 84 to 96°]", "Cl": "6 Cl at 2.98 Å", "F": "3 Ni at 2.00 Å"}, "shortest_distances_of_other_pairs_Å": {"Ni–Ni": 2.98}, "lowest_mixture_of_other_formulas": [{"formula": "NiF2", "space_group": "P4_2/mnm", "share_of_atoms": 0.75, "formation_energy_eV_per_atom": -2.294, "structure_is_from": "the Materials Project"}, {"formula": "Cl2", "share_of_atoms": 0.25}], "energy_above_that_mixture_meV_per_atom": 277}, "notes_on_the_results": {"notes": ["Through its 6 F, Ni shares edges with 6 Ni. That count leaves out Cl.", "The strongest bonds, judged by their lengths, form layers and single Cl atoms, and the shortest contact between those is Cl–Cl at 2.98 Å. That joins two of one kind of part, and not parts of different kinds.", "Another structure of this formula, one from Alexandria in space group P-1, lies 177 meV per atom below the crystal. That structure has a formation energy of −1.620 eV per atom and 15.6 Å³ per atom, and is listed with 8 atoms in its primitive cell. On its own mesh of k-points, that structure's gap is 1.9 eV in r²SCAN+U+rVV10 (a full calculation may find another magnetic order, and a gap that differs by about 1 eV).", "Occupations of the d shells' natural orbitals, out of 1 for each spin, with U = 2.4 eV on Ni: Ni, majority 1.00 × 5 and minority 1.00 × 3, 0.11 × 2.", "The electrons with a U may settle in several states, and this is the lowest that a search found in this cell.", "The crystal comes out as a metal with its U, which suits insulators: a U favours moments, and an order of charges or orbitals that would open a gap can be missed."]}, "run_times": {"relaxation_and_ground_state": ["The learned potential PET-OMat, first guess at the structure, which DFT may not use (4 atoms): 9 s on 4 vCPUs (Intel Xeon).", "r²SCAN+U+rVV10 single point, 11 runs: from 4 s (4 atoms, 338 k-points, light settings) to 9 s (4 atoms, 1,600 k-points, spin-polarised, light settings) on 4 vCPUs, summing to 62 s.", "r²SCAN+U+rVV10 single point, 5 runs (spin-polarised, light settings): from 4 s (16 atoms, 100 k-points) to 15 s (16 atoms, 400 k-points) on 16 vCPUs, summing to 37 s.", "r²SCAN+U+rVV10 search for the lowest filling of the orbitals, 2 runs (4 atoms, 49 k-points, spin-polarised, light settings): 8 to 9 s each on 4 vCPUs (Intel Xeon).", "r²SCAN+U+rVV10 relaxation, 6 runs (spin-polarised): from 4 s (4 atoms, 675 k-points, 2 steps) to 41 s (8 atoms, 2,312 k-points, 6 steps) on 16 vCPUs, summing to 2.4 min.", "r²SCAN+U+rVV10 relaxation (16 atoms, 400 k-points, spin-polarised, 3 steps): 3.5 min on 32 vCPUs (Intel Xeon).", "r²SCAN+U+rVV10 single point with band energies (4 atoms, 4,624 k-points, bands at 338 k-points, spin-polarised): 11 s on 16 vCPUs (AMD EPYC).", "Together these used 2.8 vCPU-hours."]}}